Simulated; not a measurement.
{"property": "XPS core-level shifts at a defect", "host": "α-Al₂O₃", "formula": "Al2O3", "space_group": "R-3c", "defect": "C on a site of Al next to C on a site of O", "symbol": "C_Al–C_O(-1)", "charge": -1, "series": ["Core-level shifts of C in α-Al₂O₃", "Core-level shifts of the host's atoms around a guest on a site of Al next to C on a site of O in α-Al₂O₃"], "method": "Every value is calculated by DFT, and not measured, in the plane-wave PAW program VASP 6.6.1. The cell has 190 sites, on a lattice from r²SCAN in our DFT code, with one mean-value k-point, a cutoff of 410 eV and the PAW files Al_GW, C and O. The start is the lowest state of this charge in an earlier search of many sites, shapes and spins, in r²SCAN and HSE06. Its relaxation is in the meta-GGA r²SCAN, as a closed shell. That state's bonds, charges and core levels are used to choose at most three atoms, within 5.5 Å of the defect. On that structure, r²SCAN, the screened hybrid HSE06 and the GGA PBEsol give each one's binding energy as the difference of two total energies (ΔSCF), without and with a whole core hole. Its electron leaves the cell, the valence electrons relax, and the atoms and the other core electrons are held. The hole has no spin, and there is no spin–orbit coupling. Such an energy holds a constant of the PAW file, so only its shift is given, from a reference in the same supercell. Our own code aligns each cell with the perfect one by its far atoms' core levels, and takes out the potential of a charged defect's images, as Kumagai and Oba's point charges (Phys. Rev. B 89, 195205) in the crystal's calculated static permittivity. Bader charges are from critic2, with the smooth valence density summed in the whole density's basins, so they can differ from all-electron ones. The warm-ups start from neutral atoms' density, which in a charged cell draws a harmless warning from VASP's mixer (BRMIX).", "definitions": "A positive shift is to a higher binding energy. It's that between two peaks of one sample, with one Fermi level, in the limit of few defects. A defect that moves the Fermi level also moves all the peaks together, which isn't counted. A charged defect's own potential is counted, with no screening by free carriers or by a nearby defect of the other sign. The initial-state part is from the Kohn–Sham core level in the ground state, and the screening part is the rest, which is negative where the electrons screen the hole better than at the reference. The final state is the one that an SCF with a closed shell reached, and there are no satellites, widths or intensities. Few atoms lie beside a dilute defect, so a shift doesn't show that its peak could be seen. A small v is a vacancy.", "lab_check": "This method missed its lab check, whose mark was a mean miss of 25%. On 36 shifts of a host's atom with one or two known bonds changed, r²SCAN's mean miss was 0.63 eV, or 56% of the measured shifts' mean size (59% in HSE06 and 52% in PBEsol). Of the 34 that were measured at 0.3 eV or more, it gave 33 the right sign and 1 almost no shift, but it gave the smaller shift of Si–H in silicon the wrong sign. All are lines of O, C, Si, Ge or As, so no metal's line was checked, and none was measured at a lone defect in a bulk crystal. They are of the same bond at a surface, at an interface or in a film, where its strain, screening and charge differ. Our shift was too large in 13 of the 14 where our defect was charged (mostly O–H), and too small in 15 of the 22 where it was neutral. On 6 shifts between two forms of a guest, mostly in heavily doped or implanted samples, r²SCAN's mean miss was 2.55 eV (89%), with every sign right. Most of that miss is from two shifts in SiO₂ between forms of opposite charge, which it made about 2.5 times too large.", "known_error": "In our tests in r²SCAN, a cell about twice as large moved 35 shifts at 16 charged defects by a mean 0.02 eV (1.5% of their mean size) and at most 0.08, and 12 shifts at 6 neutral ones by a mean 0.04 eV (6%) and at most 0.15, at a deep defect in silicon. A cutoff of 600 eV with harder PAW files for the light elements moved 20 shifts by a mean 0.01 eV (0.7%). Like atoms' core levels in the perfect cells differ by up to 0.04 eV, and mostly by under 0.01, so a shift of under 0.1 eV means little. Searching 61 defects again, with three times the random moves, found a lower state at 7 of their 183 stable charges (4%).", "lines": [{"line": "C 1s", "atom": "C1", "which": "the defect's own C", "neighbours_in_r²SCAN": "1 C at 1.32 Å and 2 O at 1.43 to 1.46 Å", "Bader_charge_in_r²SCAN_e": 0.58, "against": "the line of C_Al(+1) in the same crystal", "note": "With the hole in the reference the lowest empty level lies only 0.16 eV in r²SCAN and 0.14 eV in PBEsol above the highest filled one, at this k-point. So some charge may have fallen towards that hole, or another final state may lie close by, and this shift is less sure.", "shift_eV": {"r²SCAN": -5.0, "HSE06": -5.24, "PBEsol": -4.61}, "agreement_between_methods": "The three methods agree on the sign. They span 0.63 eV, or 13% of their mean size.", "parts_in_r²SCAN_eV": {"initial_state": -4.46, "screening": -0.54}, "alignment_and_images_included_in_r²SCAN_eV": -0.67, "reference_sites_in_r²SCAN": [{"neighbours": "3 O at 1.30 Å", "Bader_charge_e": 2.31}]}, {"line": "C 1s", "atom": "C2", "which": "the defect's own C", "neighbours_in_r²SCAN": "1 C at 1.32 Å and 3 Al at 1.94 to 2.08 Å", "Bader_charge_in_r²SCAN_e": -1.02, "against": "the line of C_Al(+1) in the same crystal", "note": "With the hole in the reference the lowest empty level lies only 0.16 eV in r²SCAN and 0.14 eV in PBEsol above the highest filled one, at this k-point. So some charge may have fallen towards that hole, or another final state may lie close by, and this shift is less sure.", "shift_eV": {"r²SCAN": -10.67, "HSE06": -11.0, "PBEsol": -9.91}, "agreement_between_methods": "The three methods agree on the sign. They span 1.09 eV, or 10% of their mean size.", "parts_in_r²SCAN_eV": {"initial_state": -10.19, "screening": -0.48}, "alignment_and_images_included_in_r²SCAN_eV": -0.67, "reference_sites_in_r²SCAN": [{"neighbours": "3 O at 1.30 Å", "Bader_charge_e": 2.31}]}, {"line": "O 1s", "atom": "O4", "which": "the O whose bonds the defect changes most, or one of several such, which is on or near a site of its own, 1.5 Å from the nearest part of the defect", "neighbours_in_r²SCAN": "1 C at 1.46 Å and 3 Al at 1.98 to 2.09 Å", "Bader_charge_in_r²SCAN_e": -1.41, "against": "the line of O in the perfect crystal", "shift_eV": {"r²SCAN": 0.77, "HSE06": 0.81, "PBEsol": 0.75}, "agreement_between_methods": "The three methods agree on the sign. They span 0.06 eV, or 8% of their mean size.", "parts_in_r²SCAN_eV": {"initial_state": 1.22, "screening": -0.45}, "alignment_and_images_included_in_r²SCAN_eV": -0.37, "reference_sites_in_r²SCAN": [{"neighbours": "4 Al at 1.86 to 1.97 Å", "Bader_charge_e": -1.67}]}], "structure_in_r²SCAN": {"shape": "One C lies 0.88 Å from a 6-fold site of Al, with 1 C at 1.32 Å and 2 O at 1.43 to 1.46 Å. One C lies on a 4-fold site of O, with 1 C at 1.32 Å, 3 Al at 1.94 to 2.08 Å and 2 O at 2.43 to 2.45 Å. Those two atoms are 1.32 Å apart.", "largest_force_eV_per_Å": 0.03, "triplet_above_the_closed_shell_at_this_structure_and_k_point_eV": 3.15, "nearest_and_most_shifted_atoms": {"columns": "atom, x, y and z (Å from the defect's middle), Bader charge (e), and initial-state shift (eV; Al 2p, C 1s and O 1s) from its own site in the perfect crystal, or for one of the defect's own atoms from its reference", "rows": ["C1 0.658 0.028 -0.007 +0.58 -4.46", "C2 -0.658 -0.027 0.007 -1.02 -10.19", "O3 1.412 1.247 0.027 -1.41 +1.18", "O4 1.526 -1.141 0.004 -1.41 +1.22", "Al5 -1.653 1.447 0.780 +2.47 -0.95", "Al6 -1.656 -1.337 1.264 +2.49 -0.56", "Al7 -1.504 -1.334 -1.375 +2.49 -0.87", "O8 -0.923 -2.685 -0.033 -1.68 -0.56", "O9 -0.182 1.463 2.217 -1.68 -0.45", "O10 -0.020 -1.499 2.190 -1.68 -0.35", "O11 -2.384 0.153 2.138 -1.67 -0.40", "O12 -3.096 -1.346 -0.027 -1.68 -0.45", "O13 2.388 0.121 2.169 -1.67 -0.16", "O14 -0.054 -1.335 -2.383 -1.65 -1.81", "O15 -0.036 1.396 -2.374 -1.64 -1.68", "O16 2.269 0.024 -2.343 -1.64 -1.58", "Al17 0.719 0.021 -3.363 +2.52 -1.17"]}, "references": {"C_Al(+1)": "One C lies 0.86 Å from a 6-fold site of Al, with 3 O at 1.30 Å."}, "primitive_cell_Å": ["-4.7596 0.0000 0.0000", "2.3798 -4.1219 0.0000", "-2.3798 1.3740 4.3321"], "supercell_matrix": [[-2, -3, -1], [0, 2, -1], [3, 0, -1]], "nearest_image_Å": 12.7}, "run_times": ["r²SCAN relaxation in VASP, with core levels and a triplet's single point, 2 runs (190 atoms): 653 to 694 s each on 16 vCPUs (AMD EPYC).", "r²SCAN relaxation of the perfect cell in VASP, with core levels and Bader charges (190 atoms): 284 s on 16 vCPUs (AMD EPYC).", "r²SCAN single point in VASP, and its Bader charges in critic2, 3 runs (190 atoms): 200 to 226 s each on 16 vCPUs (AMD EPYC).", "r²SCAN single points without a core hole and with each, in VASP, from a semilocal warm-up, 3 runs (190 atoms): 305 to 502 s each on 16 vCPUs (AMD EPYC, Intel Xeon).", "HSE06 single point without a core hole, in VASP, from a semilocal warm-up, 3 runs (190 atoms): 979 to 1,161 s each on 16 vCPUs (AMD EPYC).", "HSE06 single point with a core hole, in VASP, from a semilocal warm-up, 5 runs (190 atoms): 1,046 to 1,529 s each on 16 vCPUs (AMD EPYC, Intel Xeon).", "PBEsol single points without a core hole and with each, in VASP, from a semilocal warm-up, 3 runs (190 atoms): 150 to 488 s each on 16 vCPUs (AMD EPYC).", "PBEsol single point without a core hole, in VASP, from a semilocal warm-up (190 atoms): 63 s on 16 vCPUs (Intel Xeon)."]}